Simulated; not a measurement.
{"formula": "Ba2BiFeO5", "space_group": "Cmc2_1", "property": "infrared spectrum", "method": {"name": "r²SCAN+U (U = 2.5 eV on Fe), from the harmonic vibrations at Γ and the Born charges, with those charges from Berry phases, and with the electronic permittivity in HSE06", "program": "dft", "known_error": "In our tests of r²SCAN on 200 measured infrared and Raman lines of 41 crystals, half of the frequencies were within 1.6% and nine in ten within 7%, soft ones worst, but no intensity was compared with a measurement; none of those tests was on a magnet."}, "notes": ["In our tests HSE06's electronic permittivity was 5% below the measured one in MnO, and 7 to 25% below PBEsol+U's in four oxides.", "By symmetry, the optical modes are 9A2, seen in Raman spectra alone; and 17A1 + 8B1 + 17B2, seen in both Raman and infrared spectra.", "Only a few kinds of bond are examined in naming a mode's motion, so it may also stretch others.", "The magnetic order has less symmetry than the atoms, and the modes are averaged over its domains, so any splitting that it causes is left out.", "The lines are at their harmonic, transverse frequencies, and a negative one is imaginary. Stability away from Γ wasn't calculated. Intensities are areas, averaged over directions and for a mole of the formula as it's written. A relative one has the largest as 100, and is null where symmetry forbids the line. Brackets give the direction of the field that is absorbed. Only the main shares of the kinetic energy are given.", "r²SCAN can greatly overstate the polar distortion of a salt of Pb or Bi, and the frequencies and the static permittivity may then be well off.", "The values leave out spin–orbit coupling.", "The remaining notes are on the crystal's structure and ground state.", "In our tests on oxides, the gap in r²SCAN with a U missed measured ones by 0.5 eV on average, and was about as often too wide as too narrow.", "r²SCAN+U can choose the wrong magnetic order, or give one to a crystal that really has none."], "caution": "Some of these results are doubtful; see the notes after them.", "values": {"infrared_active_lines": 42, "strongest_line_cm-1": null, "as_calculated_for_the_unstable_structure": {"strongest_line_cm-1": null, "its_intensity_km_per_mol": null, "total_intensity_km_per_mol": 6786, "highest_polar_longitudinal_frequency_cm-1": 651, "lines": [{"frequency_cm-1": -64, "symmetry": "B1 (∥ a)", "relative_intensity": 100, "raman_active": true, "kinetic_energy": "Bi 50%, O 37%"}, {"frequency_cm-1": -52, "symmetry": "A2", "relative_intensity": null, "raman_active": true, "kinetic_energy": "Bi 83%"}, {"frequency_cm-1": 54, "symmetry": "A1 (∥ c)", "relative_intensity": 0, "raman_active": true, "kinetic_energy": "Bi 55%, Ba 24%"}, {"frequency_cm-1": 56, "symmetry": "A2", "relative_intensity": null, "raman_active": true, "kinetic_energy": "Ba 84%"}, {"frequency_cm-1": 58, "symmetry": "A1 (∥ c)", "relative_intensity": 0, "raman_active": true, "kinetic_energy": "Ba 67%, Bi 21%"}, {"frequency_cm-1": 64, "symmetry": "A2", "relative_intensity": null, "raman_active": true, "kinetic_energy": "Ba 86%"}, {"frequency_cm-1": 67, "symmetry": "B1 (∥ a)", "relative_intensity": 0, "raman_active": true, "kinetic_energy": "Ba 93%"}, {"frequency_cm-1": 79, "symmetry": "A1 (∥ c)", "relative_intensity": 0, "raman_active": true, "kinetic_energy": "Ba 68%"}, {"frequency_cm-1": 79, "symmetry": "B2 (∥ b)", "relative_intensity": 0, "raman_active": true, "kinetic_energy": "Bi 52%, Ba 46%"}, {"frequency_cm-1": 81, "symmetry": "B2 (∥ b)", "relative_intensity": 0, "raman_active": true, "kinetic_energy": "Ba 54%, Bi 32%"}, {"frequency_cm-1": 90, "symmetry": "A2", "relative_intensity": null, "raman_active": true, "kinetic_energy": "O 44%, Ba 21%, Fe 21%"}, {"frequency_cm-1": 96, "symmetry": "B1 (∥ a)", "relative_intensity": 66, "raman_active": true, "kinetic_energy": "Ba 49%, O 34%"}, {"frequency_cm-1": 114, "symmetry": "B2 (∥ b)", "relative_intensity": 1, "raman_active": true, "kinetic_energy": "Ba 83%"}, {"frequency_cm-1": 116, "symmetry": "B2 (∥ b)", "relative_intensity": 4, "raman_active": true, "kinetic_energy": "Ba 54%, Bi 38%"}, {"frequency_cm-1": 120, "symmetry": "A1 (∥ c)", "relative_intensity": 30, "raman_active": true, "kinetic_energy": "Ba 58%, O 22%"}, {"frequency_cm-1": 128, "symmetry": "B2 (∥ b)", "relative_intensity": 2, "raman_active": true, "kinetic_energy": "Ba 53%, Fe 28%, O 18%"}, {"frequency_cm-1": 145, "symmetry": "B2 (∥ b)", "relative_intensity": 12, "raman_active": true, "kinetic_energy": "Fe 51%, O 24%, Ba 24%"}, {"frequency_cm-1": 145, "symmetry": "A1 (∥ c)", "relative_intensity": 2, "raman_active": true, "kinetic_energy": "Ba 68%"}, {"frequency_cm-1": 148, "symmetry": "B1 (∥ a)", "relative_intensity": 22, "raman_active": true, "kinetic_energy": "Fe 50%, O 45%"}, {"frequency_cm-1": 153, "symmetry": "A1 (∥ c)", "relative_intensity": 11, "raman_active": true, "kinetic_energy": "Fe 32%, Ba 30%, O 26%"}, {"frequency_cm-1": 158, "symmetry": "A2", "relative_intensity": null, "raman_active": true, "kinetic_energy": "O 54%, Fe 39%"}, {"frequency_cm-1": 167, "symmetry": "A1 (∥ c)", "relative_intensity": 0, "raman_active": true, "kinetic_energy": "Fe 29%, Ba 27%, O 27%"}, {"frequency_cm-1": 178, "symmetry": "B2 (∥ b)", "relative_intensity": 6, "raman_active": true, "kinetic_energy": "Ba 32%, O 30%, Fe 23%"}, {"frequency_cm-1": 205, "symmetry": "A1 (∥ c)", "relative_intensity": 0, "raman_active": true, "kinetic_energy": "O 83%"}, {"frequency_cm-1": 226, "symmetry": "B2 (∥ b)", "relative_intensity": 34, "raman_active": true, "kinetic_energy": "O 94%"}, {"frequency_cm-1": 235, "symmetry": "A1 (∥ c)", "relative_intensity": 67, "raman_active": true, "kinetic_energy": "O 88%"}, {"frequency_cm-1": 251, "symmetry": "A1 (∥ c)", "relative_intensity": 20, "raman_active": true, "kinetic_energy": "O 89%"}, {"frequency_cm-1": 255, "symmetry": "B1 (∥ a)", "relative_intensity": 60, "raman_active": true, "kinetic_energy": "O 91%"}, {"frequency_cm-1": 255, "symmetry": "A2", "relative_intensity": null, "raman_active": true, "kinetic_energy": "O 94%"}, {"frequency_cm-1": 260, "symmetry": "B2 (∥ b)", "relative_intensity": 2, "raman_active": true, "kinetic_energy": "O 94%"}, {"frequency_cm-1": 268, "symmetry": "A2", "relative_intensity": null, "raman_active": true, "kinetic_energy": "O 96%"}, {"frequency_cm-1": 271, "symmetry": "B1 (∥ a)", "relative_intensity": 0, "raman_active": true, "kinetic_energy": "O 97%"}, {"frequency_cm-1": 298, "symmetry": "A1 (∥ c)", "relative_intensity": 2, "raman_active": true, "kinetic_energy": "O 81%, Fe 16%"}, {"frequency_cm-1": 299, "symmetry": "B2 (∥ b)", "relative_intensity": 24, "raman_active": true, "kinetic_energy": "O 84%"}, {"frequency_cm-1": 300, "symmetry": "A2", "relative_intensity": null, "raman_active": true, "kinetic_energy": "O 97%"}, {"frequency_cm-1": 304, "symmetry": "B1 (∥ a)", "relative_intensity": 0, "raman_active": true, "kinetic_energy": "O 98%"}, {"frequency_cm-1": 322, "symmetry": "B2 (∥ b)", "relative_intensity": 40, "raman_active": true, "kinetic_energy": "O 90%"}, {"frequency_cm-1": 340, "symmetry": "B2 (∥ b)", "relative_intensity": 7, "raman_active": true, "kinetic_energy": "O 93%"}, {"frequency_cm-1": 359, "symmetry": "A1 (∥ c)", "relative_intensity": 17, "raman_active": true, "kinetic_energy": "O 92%"}, {"frequency_cm-1": 379, "symmetry": "A1 (∥ c)", "relative_intensity": 0, "raman_active": true, "kinetic_energy": "O 90%"}, {"frequency_cm-1": 381, "symmetry": "B2 (∥ b)", "relative_intensity": 24, "raman_active": true, "kinetic_energy": "O 92%"}, {"frequency_cm-1": 406, "symmetry": "A1 (∥ c)", "relative_intensity": 19, "raman_active": true, "kinetic_energy": "O 89%"}, {"frequency_cm-1": 446, "symmetry": "B2 (∥ b)", "relative_intensity": 6, "raman_active": true, "kinetic_energy": "O 87%"}, {"frequency_cm-1": 467, "symmetry": "A2", "relative_intensity": null, "raman_active": true, "kinetic_energy": "O 83%, Fe 17%", "motion": "stretches Fe–O"}, {"frequency_cm-1": 467, "symmetry": "B1 (∥ a)", "relative_intensity": 87, "raman_active": true, "kinetic_energy": "O 83%, Fe 17%", "motion": "stretches Fe–O"}, {"frequency_cm-1": 526, "symmetry": "A1 (∥ c)", "relative_intensity": 0, "raman_active": true, "kinetic_energy": "O 93%"}, {"frequency_cm-1": 538, "symmetry": "B2 (∥ b)", "relative_intensity": 67, "raman_active": true, "kinetic_energy": "O 93%"}, {"frequency_cm-1": 571, "symmetry": "A1 (∥ c)", "relative_intensity": 16, "raman_active": true, "kinetic_energy": "O 80%, Fe 19%", "motion": "stretches Fe–O"}, {"frequency_cm-1": 575, "symmetry": "B2 (∥ b)", "relative_intensity": 13, "raman_active": true, "kinetic_energy": "O 84%, Fe 15%", "motion": "stretches Fe–O"}, {"frequency_cm-1": 622, "symmetry": "A1 (∥ c)", "relative_intensity": 29, "raman_active": true, "kinetic_energy": "O 87%", "motion": "stretches Fe–O"}, {"frequency_cm-1": 649, "symmetry": "B2 (∥ b)", "relative_intensity": 1, "raman_active": true, "kinetic_energy": "O 83%, Fe 17%", "motion": "stretches Fe–O"}]}}, "structure": {"cell": {"a": 3.574, "b": 14.567, "c": 12.075}, "sites": [["Ba", "4a", 0, 0.0902, 0], ["Ba", "4a", 0, 0.154, 0.3221], ["Bi", "4a", 0, 0.1973, 0.6031], ["Fe", "4a", 0, 0.4603, 0.2429], ["O", "4a", 0, 0.0099, 0.6876], ["O", "4a", 0, 0.2691, 0.9793], ["O", "4a", 0, 0.3303, 0.2367], ["O", "4a", 0, 0.3342, 0.6517], ["O", "4a", 0, 0.4907, 0.884]], "relaxed_in": "r²SCAN+U (U = 2.5 eV on Fe)", "starting_structure": "a calculated one from the Alexandria database"}, "ground_state": {"method": "r²SCAN+U", "program": "dft", "energy_above_hull_meV_per_atom": 80, "magnetic_order": "antiferromagnetic"}, "notes_on_the_results": {"notes": ["The mode at 64i cm⁻¹ would give the strongest line if its frequency were real. The second strongest line, at 467 cm⁻¹, is 87% as strong as the strongest, so a small error could make them change places. No line or strength counts as a value, since the structure is unstable.", "The Born charges, as means over directions and each element's atoms, are 2.80 for Ba, 3.82 for Bi, 2.77 for Fe and −2.44 for O. A line's dipole needn't follow from the mean Born charges, since their principal values run from 2.37 to 3.46 for Ba, from 2.44 to 5.44 for Bi, from 1.75 to 3.39 for Fe and from −3.75 to −1.54 for O.", "An imaginary frequency means that in r²SCAN+U the crystal would distort along that vibration. Moving the atoms along the vibration at 64i cm⁻¹ would lower the space group to Cc."]}, "run_times": {"this_property": ["r²SCAN+U finite-difference Γ-point phonons with their ground state (36 atoms, 36 k-points, spin-polarised): 46 min on 16 vCPUs (Intel Xeon).", "r²SCAN+U single point with Berry-phase polarisation, 55 runs (36 atoms, 48 k-points, spin-polarised): 50 s to 2.9 min each on 16 vCPUs, summing to 97 min.", "HSE06 single point (36 atoms, 8 k-points, spin-polarised): 3.1 min on 16 vCPUs (Intel Xeon).", "HSE06 DFPT permittivity and Born charges with their ground state (36 atoms, 8 k-points, further k-points of its own for the field's response, spin-polarised): 19 min on 32 vCPUs (Intel Xeon).", "Together these used 49 vCPU-hours."]}}